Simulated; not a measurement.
{"formula": "Ag2Cr3TaS8", "space_group": "R-3m", "property": "electronic permittivity and Born charges", "method": {"name": "HSE06 perturbation theory, with the ions held, on the structure from r²SCAN, in its magnetic order", "program": "dft", "known_error": "In our tests of HSE06 on 15 magnetic insulators, beside four in which it gave no value or didn't finish, the electronic permittivity was typically 6% from the measured one, and no crystal's mean error was much over 10%, except in two compounds of Eu, whose values were 20 and 51% too high."}, "notes": ["The indices and the reflectance, at normal incidence, hold well below the gap and above the vibrations, and the polarisability is by Clausius and Mossotti's relation. A single permittivity is a mean over directions, and the single index and the reflectance follow from the mean electronic permittivity. The principal indices are listed lowest first, and the birefringence is their spread.", "Tensors have x along a and y in the plane of a and b, and a Born tensor is that of the atom at its site's listed position, with a row for each direction of the field. An element's sites are numbered in the structure's order.", "The structure's stability wasn't tested in HSE06.", "The values leave out spin–orbit coupling.", "The remaining notes are on the crystal's structure and ground state.", "r²SCAN can choose the wrong magnetic order, or give one to a crystal that really has none."], "caution": "Some of these results are doubtful; see the notes after them.", "structure": {"cell": {"a": 7.308, "c": 17.527}, "sites": [["Ag", "6c", 0, 0, 0.3724], ["Cr", "9d", 0.5, 0, 0.5], ["Ta", "3a", 0, 0, 0], ["S", "6c", 0, 0, 0.2337], ["S", "18h", 0.151, 0.849, 0.088]], "relaxed_in": "r²SCAN", "starting_structure": "a calculated one from the Materials Project"}, "values": {"electronic_permittivity": 9.72, "refractive_index": 3.12, "principal_refractive_indices": [3.076, 3.076, 3.199], "birefringence": 0.123, "reflectance_below_the_gap": 0.265, "electronic_polarisability_Å3_per_formula_unit": 48.0, "electronic_permittivity_tensor": [[9.46, 0, 0], [0, 9.46, 0], [0, 0, 10.2]], "born_charges_e": [{"site": "Ag", "mean": 0.92, "tensor": [[0.88, 0, 0], [0, 0.88, 0], [0, 0, 0.99]]}, {"site": "Cr", "mean": 2.35, "tensor": [[0.59, 0, 0], [0, 4.37, -0.79], [0, -1.24, 2.08]]}, {"site": "Ta", "mean": 8.77, "tensor": [[7.24, 0, 0], [0, 7.24, 0], [0, 0, 11.82]]}, {"site": "S1", "mean": -1.64, "tensor": [[-1.93, 0, 0], [0, -1.93, 0], [0, 0, -1.07]]}, {"site": "S2", "mean": -2.39, "tensor": [[-2.05, -0.09, -1.24], [-0.09, -2.15, 0.71], [-0.58, 0.33, -2.98]]}]}, "ground_state": {"method": "r²SCAN", "program": "dft", "energy_above_hull_meV_per_atom": 3, "magnetic_order": "antiferromagnetic"}, "notes_on_the_results": {"notes": ["Those differ slightly, which adds to the error of any difference between the runs, and can by itself fail a check.", "The field's first k-mesh was too coarse, so HSE06's response is from a finer one.", "Where the gap without exact exchange is narrow or closed, as it is here, HSE06's electronic permittivity can be far off.", "The remaining notes are on the crystal's structure and ground state.", "The ground state's band edges weren't searched for again with spin–orbit coupling, so its gap with that may be too wide.", "Calculated moments can open a gap as narrow as this crystal's in one that is really a metal, as r²SCAN's do in TaSe₂, though a real gap may also be wider."]}, "run_times": {"this_property": ["HSE06 single point (28 atoms, 25 k-points, spin-polarised): 2.8 min on 16 vCPUs (Intel Xeon).", "HSE06 DFPT permittivity and Born charges with their ground state (28 atoms, 25 k-points, spin-polarised): 64 min on 32 vCPUs (Intel Xeon).", "PBEsol+U single point, 6 runs (28 atoms, 25 k-points, spin-polarised): 18 to 51 s each on 4 vCPUs (Intel Xeon), summing to 3.0 min.", "PBEsol+U single point (28 atoms, 196 k-points, spin-polarised): 31 s on 16 vCPUs (Intel Xeon).", "PBEsol+U search for the lowest filling of the orbitals (28 atoms, 4 k-points, spin-polarised, light settings): 29 s on 4 vCPUs (Intel Xeon).", "PBEsol+U single point with band energies, 3 runs (28 atoms, 196 k-points, spin-polarised): from 36 s (bands at 3 k-points) to 86 s (bands at 68 k-points) on 16 vCPUs (Intel Xeon), summing to 2.7 min.", "HSE06 DFPT permittivity and Born charges with their ground state (28 atoms, 64 k-points, further k-points of its own for the field's response, spin-polarised): 2.8 h on 32 vCPUs (Intel Xeon).", "Together these used 126 vCPU-hours."]}}